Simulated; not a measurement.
{"formula": "Fr2KLaI6", "space_group": "Fm-3m", "property": "spin–orbit splittings at the band edges", "method": {"name": "r²SCAN with spin–orbit coupling", "program": "dft", "known_error": "In our tests on 11 semiconductors with no atom heavier than tellurium, r²SCAN's split-off energies were typically 5% under the measured ones (in Carrier and Wei, arXiv:cond-mat/0403409), while its gaps are usually too narrow, and its spin splittings have had only one test against measurement (Sakano et al., arXiv:1205.3005)."}, "notes": ["The bands, and so the gap, were made self-consistent with spin–orbit coupling, with no atom moved.", "The crystal has an inversion, which with time reversal keeps every level twofold, so no band's spins are split.", "The remaining notes are on the crystal's structure and ground state.", "Nearly all the compounds of Fr from which the hull is built are copies of like elements' compounds, so a missing competing phase is likelier than usual.", "The gap of a halide in r²SCAN+rVV10 is typically 25 to 35% too narrow, by our tests.", "With spin–orbit coupling a gap in r²SCAN+rVV10 is usually too narrow, so it needn't be nearer the real one than the gap without."], "structure": {"cell": {"a": 12.792}, "sites": [["Fr", "8c", 0.25, 0.25, 0.25], ["K", "4a", 0, 0, 0], ["La", "4b", 0.5, 0.5, 0.5], ["I", "24e", 0.2558, 0, 0]], "relaxed_in": "r²SCAN+rVV10", "starting_structure": "a guess, made by putting other elements into another crystal's structure, with its cell estimated from like compounds, by learned potentials and a fit to DFT's volumes"}, "values": {"r²SCAN_gap_without_the_coupling_eV": 3.79, "r²SCAN_gap_with_the_coupling_eV": 3.55, "valence_top_at": "Γ", "conduction_bottom_at": "Γ", "valence_spin_splitting_meV": 0, "valence_spin_splitting_coefficient_α_eV_Å": 0, "conduction_spin_splitting_meV": 0, "conduction_spin_splitting_coefficient_α_eV_Å": 0}, "ground_state": {"method": "r²SCAN+rVV10", "program": "dft", "energy_above_hull_meV_per_atom": 53, "magnetic_order": "none"}, "notes_on_the_results": {"notes": ["Without the coupling, the valence edge at Γ is a threefold level. With it, the second pair of levels there lies under 1 meV lower than the first, and the third 109 meV lower. The closest fit to one threefold level has a split-off energy of 109 meV. That doesn't count as a value, since without the coupling another level lies only 233 meV beyond it, and may be among those pairs.", "Without the coupling, the conduction edge isn't a threefold level that lies clear of the other bands, so it gets no split-off energy."]}, "run_times": {"this_property": ["r²SCAN single point, 2 runs (10 atoms): 23 s (16 k-points) and 36 s (4×4×4 k-mesh) on 4 vCPUs (Intel Xeon).", "r²SCAN single point with band energies, 2 runs (10 atoms, 16 k-points): 23 s (bands at 2 k-points) and 53 s (bands at 22 k-points) on 4 vCPUs (Intel Xeon).", "r²SCAN+SOC single point with band energies (10 atoms, 16 k-points, with a search for the band edges over many further k-points): 2.5 min on 16 vCPUs (Intel Xeon).", "Together these used 49 vCPU-minutes."]}}